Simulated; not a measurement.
{"formula": "Zr4GaSn", "space_group": "P4/mcc", "property": "electric field gradients and quadrupole couplings", "method": {"name": "r²SCAN", "program": "dft", "known_error": "In our tests on 74 crystals, 83 quadrupole couplings of various elements lay typically 10% from the measured ones, and within 25% four times in five, though small ones can be far off."}, "notes": ["The gradients are for atoms at rest. Vzz is the tensor's principal value of largest size. A coupling is the size of eQVzz/h, for the isotope's tabulated quadrupole moment Q (Stone, IAEA, INDC(NDS)-0833, 2021).", "Spin–orbit coupling is left out, which can move the gradients at and beside Sn. In our tests it moved some heavy elements' by next to nothing, and Bi's in Bi₂Se₃ by over half."], "caution": "Some of these results are doubtful; see the notes after them.", "structure": {"cell": {"a": 6.807, "c": 5.606}, "sites": [["Zr", "8m", 0.144, 0.3389, 0], ["Ga", "2a", 0, 0, 0.25], ["Sn", "2c", 0.5, 0.5, 0.25]], "relaxed_in": "r²SCAN", "starting_structure": "a calculated one from the Alexandria database"}, "values": {"sites": {"Zr": {"Vzz_1e21_V_per_m2": 5.76, "asymmetry": 0.38, "isotope": "91Zr", "quadrupole_coupling_size_MHz": 24.5, "highest_NQR_line_MHz": 7.16}, "Ga": {"Vzz_1e21_V_per_m2": 7.33, "asymmetry": 0.0, "Vzz_axis": "along c (towards a neighbouring Ga)", "isotope": "69Ga", "quadrupole_coupling_size_MHz": 30.3, "highest_NQR_line_MHz": 15.1}, "Sn": {"Vzz_1e21_V_per_m2": 18.2, "asymmetry": 0.0}}}, "ground_state": {"method": "r²SCAN", "program": "dft", "energy_above_hull_meV_per_atom": 46, "magnetic_order": "none"}, "notes_on_the_results": {"notes": ["By Löwdin's projections, Ga's p orbital along the axis of Vzz holds 0.73 electrons, and the two across it 0.97 each on average. These counts move charge from anions to cations, so they compare only between sites with like neighbours, and to about 0.03 electron. In our tests such counts followed large changes of a gradient, but not always those of about 10%.", "At Zr and Sn, a coarser mesh of k-points may change the gradient by up to a quarter, or by 0.04 × 10²¹ V/m² where it is small."]}, "run_times": {"this_property": ["r²SCAN single point with electric field gradients (12 atoms, 700 k-points): 14 s on 16 vCPUs (AMD EPYC).", "r²SCAN single point with electric field gradients (12 atoms, 350 k-points): 22 s on 4 vCPUs (AMD EPYC).", "r²SCAN single point (12 atoms, 350 k-points): 34 s on 4 vCPUs (AMD EPYC).", "Together these used 7.5 vCPU-minutes."]}}